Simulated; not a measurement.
{"formula": "Y2Co(SO4)2(TeO3)2", "space_group": "P-1", "property": "band gap and magnetic moments under pressure", "method": {"name": "r²SCAN+U (U = 2.3 eV on Co), from cells of slightly less and more volume with the shape and atoms relaxed, at 0 K", "program": "dft", "known_error": "In our tests of r²SCAN on nine mostly stiff crystals without moments, the gap's dE/d ln V was on average 1.0 eV from the measured one and its dE/dP 7 meV per GPa, though a soft crystal's error per GPa can be many times that, and those tests say nothing of a magnet's slopes."}, "notes": ["The slopes leave out spin–orbit coupling, which can change them.", "The remaining notes are on the crystal's structure and ground state.", "A crystal with this formula and space group has been made, but this one began from another, predicted structure, and needn't have the same arrangement of atoms.", "In our tests on oxides, the gap in r²SCAN with a U missed measured ones by 0.5 eV on average, and was about as often too wide as too narrow.", "r²SCAN+U can choose the wrong magnetic order, or give one to a crystal that really has none."], "caution": "Some of these results are doubtful; see the notes after them.", "structure": {"cell": {"a": 5.449, "b": 8.075, "c": 8.086, "alpha": 112.87, "beta": 96.01, "gamma": 107.41}, "sites": [["Y", "2i", 0.3409, 0.473, 0.2648], ["Co", "1a", 0, 0, 0], ["Te", "2i", 0.3719, 0.8515, 0.7365], ["S", "2i", 0.0788, 0.2689, 0.7788], ["O", "2i", 0.0418, 0.9186, 0.2162], ["O", "2i", 0.0547, 0.762, 0.8015], ["O", "2i", 0.1317, 0.6931, 0.3142], ["O", "2i", 0.2075, 0.4272, 0.9678], ["O", "2i", 0.2845, 0.2611, 0.673], ["O", "2i", 0.3697, 0.6089, 0.5737], ["O", "2i", 0.4018, 0.1625, 0.0788]], "relaxed_in": "r²SCAN+U (U = 2.3 eV on Co)", "starting_structure": "a calculated one from the Alexandria database"}, "values": {"gap_slope_with_pressure_meV_per_GPa": -9.8, "gap_slope_with_log_volume_eV": 0.28, "least_direct_gap_slope_with_log_volume_eV": 0.67, "log_moment_slope_with_log_volume": -0.02, "hydrostatic_bulk_modulus_GPa": 28.5}, "ground_state": {"method": "r²SCAN+U", "program": "dft", "energy_above_hull_meV_per_atom": 0, "band_gap_eV": 3.58, "band_gap_with_spin_orbit_eV": 3.57, "magnetic_order": "ferromagnetic", "kind_of_order_is_decided_in_this_method": false}, "notes_on_the_results": {"notes": ["With 2% less and more volume (steps of 0.02 in ln V), and the shape and atoms relaxed, in the same magnetic order, the pressure changes by +0.53 and −0.60 GPa, which is a bulk modulus of 28.5 GPa. Each 1% of volume changes a by 0.14%, b by 0.16% and c by 0.52%, and the angles too.", "The r²SCAN+U gap changes by −2 meV when squeezed and by +9 meV when stretched, so dE/d ln V is 0.28 eV and dE/dP is −9.8 meV per GPa. The two sides differ, so that slope is rough.", "The least direct gap changes by −11 meV when squeezed and by +15 meV when stretched, so its dE/d ln V is 0.67 eV and its dE/dP is −23.5 meV per GPa.", "The integral of the spin density's size, which is 0.15 μB per atom, changes by +0.05% when squeezed and by −0.05% when stretched, so d ln m/d ln V is −0.02. The net moment doesn't change.", "A slope of under 1 eV in the volume is within the method's error, so even its sign is unsure.", "The remaining notes are on the crystal's structure and ground state.", "The magnetic order is undecided, since the lowest states are too close to rank with confidence.", "The gap depends on the order: in r²SCAN+U and on the same k-points, another state, with opposed spins and no net moment, has a gap that is 0.11 eV wider."]}, "run_times": {"this_property": ["r²SCAN+U relaxation in a fixed cell, 11 runs (21 atoms, 160 k-points, spin-polarised): from 1.9 min (5 steps) to 3.7 min (7 steps) on 16 vCPUs (AMD EPYC), summing to 28 min.", "r²SCAN+U single point with band energies, 3 runs (21 atoms, 160 k-points, spin-polarised): from 49 s (bands at 69 k-points) to 64 s (bands at 68 k-points) on 16 vCPUs, summing to 2.8 min.", "Together these used 8.1 vCPU-hours."]}}